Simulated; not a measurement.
{"formula": "K3(HF)2(HSO4)(SO4)", "space_group": "C2", "property": "large polarons", "method": {"name": "r²SCAN, by Fröhlich's model and Feynman's solution of it, from the band masses, the Born charges and the vibrations at Γ", "program": "dft", "known_error": "In our tests on six simple semiconductors and halides, the electrons' coupling lay within 20% of the value that follows from measurements in five (listed by Devreese, arXiv:cond-mat/0004497) and was half of it in CuCl (whose measured phonon we took from memory), and holes, edges of d or f bands and compounds of Pb, Bi or Po weren't tested."}, "notes": ["Masses are in electron masses, at the polar phonons' energy from each band edge, and α is the Fröhlich coupling. The model leaves out short-range forces, which can trap a carrier whatever its α.", "Here k is in the reciprocal vectors of the cell that is given.", "The remaining notes are on the crystal's structure and ground state.", "The gap in r²SCAN is typically 20 to 30% too narrow, by our tests."], "values": {"electron_frohlich_coupling": 4.98, "electron_polaron_binding_meV": 212, "electron_polaron_mass_m_e": 2.1, "hole_frohlich_coupling": null, "hole_polaron_binding_meV": null, "hole_polaron_mass_m_e": null, "mean_longitudinal_polar_phonon_meV": 40}, "structure": {"cell": {"a": 20.543, "b": 6.138, "c": 8.217, "beta": 109.89}, "sites": [["K", "2a", 0, 0, 0], ["K", "2b", 0, 0.227, 0.5], ["K", "4c", 0.16, 0.4495, 0.0707], ["K", "4c", 0.2283, 0.4575, 0.6632], ["H", "4c", 0.0061, 0.4783, 0.1759], ["H", "4c", 0.0816, 0.7635, 0.6523], ["H", "4c", 0.1335, 0.1098, 0.3646], ["S", "4c", 0.0996, 0.7257, 0.3572], ["S", "4c", 0.1524, 0.9511, 0.862], ["O", "4c", 0.0572, 0.6292, 0.1868], ["O", "4c", 0.0789, 0.8552, 0.7521], ["O", "4c", 0.0802, 0.9607, 0.3566], ["O", "4c", 0.0833, 0.6119, 0.4976], ["O", "4c", 0.1452, 0.9946, 0.0297], ["O", "4c", 0.163, 0.1478, 0.7754], ["O", "4c", 0.1729, 0.7065, 0.3778], ["O", "4c", 0.2032, 0.7803, 0.8703], ["F", "4c", 0.0298, 0.36, 0.8373], ["F", "4c", 0.1695, 0.2215, 0.3676]], "relaxed_in": "r²SCAN", "starting_structure": "a measured one from the Crystallography Open Database"}, "ground_state": {"method": "r²SCAN", "program": "dft", "energy_above_hull_meV_per_atom": 0, "magnetic_order": "none"}, "notes_on_the_results": {"notes": ["ε∞ is 2.12 and ε₀ is 6.24, and 1/ε∞ − 1/ε₀, as a mean over directions, is 0.308. The longitudinal polar modes that screen most lie between 11 and 155 meV. One mean stands for them only roughly.", "Electrons, at Γ: the conductivity mass is 0.55, and α uses ⟨√m⟩² = 0.55. Summed over the polar modes, α is 4.98, and with a mean phonon of 40 meV the length √(ħ/2mω) is 13.2 Å. The polaron is bound by 212 meV, and its mass is 2.1.", "Holes, at a point near k = (0.33, 0, −0.3): their bands are flat in some direction, so they have no mass, and the model doesn't apply."]}, "run_times": {"this_property": ["r²SCAN DFPT Γ-point phonons, permittivity and Born charges with their ground state (36 atoms, 24 k-points, further k-points of its own for the field's response): 2.6 min on 16 vCPUs (Intel Xeon).", "r²SCAN single point with band energies, 2 runs (36 atoms, 24 k-points): 61 s (bands at 105 k-points) and 1.9 min (bands at 197 k-points) on 16 vCPUs (Intel Xeon).", "r²SCAN single point with band energies (36 atoms, 24 k-points, bands at 1 k-point): 27 s on 4 vCPUs (Intel Xeon).", "Together these used 92 vCPU-minutes."]}}